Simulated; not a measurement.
{"material": "amorphous Hf₀.₈Al₀.₂O₁.₉ on InP", "family": "amorphous insulators on silicon, germanium and other cubic channels", "design": {"channel": "InP", "host": "Hf", "guest": "Al", "share": 0.2, "nitrogen": 0}, "what": "one cell of amorphous Hf₀.₈Al₀.₂O₁.₉", "formula": "Al8Hf32O76", "method": "Quenched from the melt with the learned potential PET-MAD, which also gave the vibrations, and relaxed with its cell in r²SCAN (our DFT code). The gap with vibrations is from one snapshot, so its difference from the gap at rest is noisy. A gap is at Γ. It passes over one filled level for every 20 anions, and up to as many empty ones that are spread over fewer than ten atoms. The optical permittivity is from r²SCAN in VASP.", "check_against_measurements": {"summary": "This method failed its check, against internal photoemission from one group on 12 channels and photoemission from seven groups on silicon. Between channels, a change in the insulator's conduction edge over the channel's valence edge was 0.68 eV off (root mean square), where 0.5 was allowed and predicting no change gives 0.70. A change of insulator was 0.69 eV off for electrons, against 0.64, and 0.87 for holes, against 0.92. Without silica, both were about twice as far off as predicting no change. Against internal photoemission, the conduction edges of insulators other than silica lay 0.5 eV too low on silicon, on average, and 0.5 eV too high on germanium. Barriers for holes were 0.7 eV too high on average, and Al₂O₃'s and HfO₂'s on silicon 0.9 to 2.3 eV too high. Nine of the alloy channels weren't compared, SiGe among them. The channel's gap, which the barrier for electrons subtracts, is unchecked, as are the density, the permittivity and the bonds.", "properties": {}}, "caveats": ["By our own rule, a cell is partly crystallised if its cations' strongest Bragg peak is over half a perfect crystal's. Glassy ones have 0.15 to 0.4 of it, and some lie between.", "The hybrid's gaps of these glasses can miss those of real films by about 2 eV either way. Silica's is 9.9 eV against a measured 8.9 (Afanas'ev and Stesmans, 2000)."], "quench_ps": 13.8, "partly_crystallised": false, "density_g_cm3": 7.997, "optical_permittivity_zz": 3.853, "gap_ev": {"r2scan": 4.643, "hse06": 5.745, "dielectric_dependent_pbe0": 6.592, "dielectric_dependent_pbe0_with_vibrations": 6.288}, "cations": {"Al": {"anions_around": 4.375, "median_bond_angstrom": 1.781}, "Hf": {"anions_around": 6.188, "median_bond_angstrom": 2.1}}, "largest_force_left_ev_angstrom": 0.053, "structure_from_learned_potential": {"lattice_angstrom": [[11.426, 0.0, 0.0], [0.0, 11.426, 0.0], [0.0, 0.0, 11.426]], "sites_fractional": [["O", 0.5649, 0.1254, 0.2133], ["O", 0.3854, 0.8643, 0.7424], ["O", 0.1839, 0.7209, 0.5774], ["O", 0.3489, 0.6294, 0.714], ["O", 0.9679, 0.3404, 0.5919], ["O", 0.2033, 0.8465, 0.3462], ["O", 0.2623, 0.7257, 0.9251], ["Hf", 0.9846, 0.5945, 0.8392], ["O", 0.5761, 0.5792, 0.2931], ["O", 0.9397, 0.4207, 0.3627], ["O", 0.0211, 0.0989, 0.7031], ["O", 0.8145, 0.9683, 0.4025], ["O", 0.157, 0.3055, 0.4556], ["O", 0.2785, 0.908, 0.1328], ["Hf", 0.8533, 0.291, 0.2906], ["O", 0.2074, 0.4895, 0.5962], ["Hf", 0.5038, 0.7186, 0.693], ["Hf", 0.2999, 0.385, 0.3729], ["O", 0.8038, 0.5909, 0.8132], ["O", 0.89, 0.9825, 0.8562], ["O", 0.8269, 0.8578, 0.0214], ["Hf", 0.6564, 0.8847, 0.9839], ["Hf", 0.9697, 0.0196, 0.332], ["Hf", 0.4569, 0.0063, 0.8192], ["Hf", 0.6222, 0.7483, 0.2544], ["O", 0.9207, 0.1741, 0.4298], ["Hf", 0.7377, 0.8455, 0.5116], ["O", 0.7804, 0.6704, 0.1835], ["O", 0.5926, 0.8508, 0.3967], ["Al", 0.197, 0.0349, 0.1114], ["Hf", 0.7627, 0.1161, 0.5148], ["Hf", 0.5293, 0.1873, 0.3774], ["O", 0.5622, 0.3176, 0.5237], ["O", 0.5901, 0.8587, 0.6204], ["O", 0.4301, 0.3842, 0.7222], ["O", 0.4397, 0.8015, 0.2335], ["Al", 0.1242, 0.5498, 0.2165], ["O", 0.6003, 0.6047, 0.5972], ["O", 0.181, 0.2568, 0.7212], ["O", 0.4343, 0.5653, 0.0545], ["Hf", 0.9712, 0.9295, 0.7087], ["O", 0.3894, 0.5156, 0.4652], ["Al", 0.1729, 0.8564, 0.4956], ["O", 0.229, 0.6543, 0.1675], ["O", 0.0007, 0.6851, 0.9831], ["Al", 0.9943, 0.706, 0.5875], ["O", 0.7471, 0.4943, 0.4677], ["O", 0.3119, 0.4097, 0.9291], ["O", 0.6419, 0.923, 0.1721], ["Hf", 0.4644, 0.9082, 0.4981], ["Hf", 0.0515, 0.466, 0.5016], ["Hf", 0.9246, 0.7469, 0.1212], ["Al", 0.2834, 0.7859, 0.2271], ["O", 0.5909, 0.0657, 0.4951], ["O", 0.1522, 0.5346, 0.8387], ["O", 0.4941, 0.1341, 0.7143], ["O", 0.1211, 0.4731, 0.0796], ["Hf", 0.3359, 0.2846, 0.058], ["O", 0.4907, 0.961, 0.9937], ["O", 0.1287, 0.0773, 0.2447], ["Hf", 0.5663, 0.4838, 0.4508], ["Hf", 0.2528, 0.0683, 0.3764], ["O", 0.569, 0.7198, 0.8553], ["O", 0.2927, 0.3672, 0.2008], ["O", 0.3305, 0.1181, 0.1302], ["O", 0.3498, 0.2127, 0.4075], ["Hf", 0.8453, 0.5763, 0.33], ["Al", 0.3055, 0.6164, 0.5594], ["O", 0.8311, 0.7352, 0.6156], ["O", 0.7602, 0.7212, 0.3887], ["O", 0.169, 0.5062, 0.356], ["O", 0.8513, 0.1012, 0.2056], ["O", 0.6464, 0.5096, 0.9988], ["Hf", 0.0652, 0.2069, 0.5692], ["O", 0.6741, 0.2682, 0.8725], ["Al", 0.5504, 0.6326, 0.9804], ["O", 0.0312, 0.7517, 0.7469], ["Hf", 0.7484, 0.4309, 0.8831], ["O", 0.2895, 0.9622, 0.5232], ["O", 0.6427, 0.9841, 0.8303], ["Hf", 0.918, 0.0196, 0.0345], ["O", 0.9721, 0.6247, 0.4532], ["O", 0.9753, 0.2869, 0.1695], ["O", 0.4063, 0.744, 0.5262], ["O", 0.922, 0.433, 0.9168], ["O", 0.9737, 0.9075, 0.1865], ["Hf", 0.2257, 0.7744, 0.769], ["O", 0.6971, 0.4254, 0.7149], ["O", 0.1515, 0.9381, 0.7728], ["Hf", 0.0231, 0.3266, 0.0172], ["O", 0.6011, 0.7405, 0.0722], ["Hf", 0.4505, 0.9738, 0.1661], ["O", 0.5025, 0.3678, 0.3168], ["O", 0.7405, 0.188, 0.6721], ["O", 0.7312, 0.0624, 0.0193], ["O", 0.3182, 0.0931, 0.8766], ["O", 0.1659, 0.2364, 0.9784], ["Hf", 0.1532, 0.1116, 0.8404], ["Hf", 0.5703, 0.2877, 0.6982], ["Hf", 0.7632, 0.1171, 0.8356], ["Hf", 0.7777, 0.562, 0.6329], ["O", 0.0935, 0.023, 0.9978], ["Al", 0.7007, 0.0678, 0.1736], ["O", 0.5032, 0.3153, 0.074], ["O", 0.9897, 0.6192, 0.2267], ["O", 0.021, 0.8582, 0.54], ["O", 0.7091, 0.2153, 0.3703], ["O", 0.4208, 0.0124, 0.3455], ["O", 0.82, 0.9764, 0.6214], ["Hf", 0.2643, 0.4129, 0.7512], ["Hf", 0.2609, 0.5699, 0.0016], ["O", 0.7417, 0.4111, 0.2179], ["O", 0.9169, 0.1862, 0.9452], ["Hf", 0.5737, 0.4434, 0.161], ["O", 0.9687, 0.5567, 0.6534], ["O", 0.0975, 0.0528, 0.4621]]}, "structure_after_r2scan": {"lattice_angstrom": [[11.313, -0.251, -0.249], [-0.251, 11.444, -0.124], [-0.249, -0.124, 11.469]], "sites_fractional": [["O", 0.5659, 0.1246, 0.2106], ["O", 0.3898, 0.8621, 0.7489], ["O", 0.1866, 0.7178, 0.5845], ["O", 0.3582, 0.6265, 0.7163], ["O", 0.9758, 0.3361, 0.595], ["O", 0.2052, 0.8431, 0.3529], ["O", 0.2843, 0.724, 0.9358], ["Hf", 0.9886, 0.5932, 0.8425], ["O", 0.5737, 0.5805, 0.295], ["O", 0.9324, 0.4233, 0.3659], ["O", 0.0332, 0.0938, 0.7034], ["O", 0.8159, 0.9699, 0.404], ["O", 0.1582, 0.3089, 0.4565], ["O", 0.2676, 0.9024, 0.1395], ["Hf", 0.8484, 0.2926, 0.2869], ["O", 0.2079, 0.4921, 0.5989], ["Hf", 0.5106, 0.7264, 0.6926], ["Hf", 0.2936, 0.3807, 0.3597], ["O", 0.8059, 0.5931, 0.8149], ["O", 0.8855, 0.98, 0.852], ["O", 0.8177, 0.8496, 0.0119], ["Hf", 0.6441, 0.8777, 0.9803], ["Hf", 0.9656, 0.0274, 0.3304], ["Hf", 0.4495, 0.0146, 0.8223], ["Hf", 0.6198, 0.7498, 0.2549], ["O", 0.9242, 0.1783, 0.4255], ["Hf", 0.7439, 0.8459, 0.5133], ["O", 0.7728, 0.6705, 0.1824], ["O", 0.5942, 0.8493, 0.3994], ["Al", 0.1907, 0.0278, 0.1155], ["Hf", 0.7691, 0.1202, 0.5124], ["Hf", 0.5275, 0.189, 0.3732], ["O", 0.5543, 0.3189, 0.5195], ["O", 0.5987, 0.8633, 0.6202], ["O", 0.4387, 0.3836, 0.7284], ["O", 0.4372, 0.8022, 0.2344], ["Al", 0.1161, 0.5502, 0.2135], ["O", 0.6019, 0.6103, 0.5997], ["O", 0.1925, 0.2594, 0.721], ["O", 0.4401, 0.5565, 0.0598], ["Hf", 0.9746, 0.9252, 0.712], ["O", 0.3855, 0.5139, 0.4634], ["Al", 0.1806, 0.851, 0.5031], ["O", 0.2307, 0.6496, 0.1725], ["O", 0.001, 0.6873, 0.9866], ["Al", 0.0024, 0.7049, 0.5919], ["O", 0.7442, 0.5004, 0.4686], ["O", 0.3071, 0.4095, 0.9288], ["O", 0.6392, 0.9221, 0.1722], ["Hf", 0.4719, 0.9138, 0.4977], ["Hf", 0.0507, 0.4647, 0.5025], ["Hf", 0.9165, 0.7461, 0.1185], ["Al", 0.2807, 0.7844, 0.2338], ["O", 0.5939, 0.0699, 0.4921], ["O", 0.1606, 0.548, 0.8376], ["O", 0.4837, 0.1271, 0.7018], ["O", 0.1139, 0.4767, 0.0741], ["Hf", 0.3363, 0.2712, 0.0445], ["O", 0.4818, 0.9578, 0.9935], ["O", 0.1267, 0.0737, 0.2454], ["Hf", 0.5621, 0.4852, 0.4485], ["Hf", 0.2531, 0.0593, 0.3774], ["O", 0.5757, 0.7223, 0.8598], ["O", 0.2892, 0.3568, 0.1873], ["O", 0.3275, 0.1119, 0.1293], ["O", 0.3457, 0.2115, 0.3993], ["Hf", 0.8416, 0.5782, 0.3293], ["Al", 0.3075, 0.6154, 0.5606], ["O", 0.8405, 0.7409, 0.6205], ["O", 0.7656, 0.725, 0.3874], ["O", 0.1638, 0.4995, 0.349], ["O", 0.8474, 0.1055, 0.2067], ["O", 0.6458, 0.5088, 0.9933], ["Hf", 0.0764, 0.2087, 0.5716], ["O", 0.6701, 0.2651, 0.8652], ["Al", 0.5506, 0.6275, 0.9785], ["O", 0.039, 0.751, 0.7548], ["Hf", 0.7444, 0.4322, 0.8782], ["O", 0.2969, 0.9635, 0.5274], ["O", 0.6286, 0.9849, 0.8288], ["Hf", 0.9122, 0.0139, 0.0293], ["O", 0.9775, 0.6261, 0.4553], ["O", 0.9723, 0.2947, 0.1699], ["O", 0.4064, 0.7462, 0.5305], ["O", 0.9203, 0.4294, 0.9106], ["O", 0.9642, 0.9095, 0.1829], ["Hf", 0.2322, 0.7667, 0.7809], ["O", 0.697, 0.4234, 0.7086], ["O", 0.1676, 0.9383, 0.7872], ["Hf", 0.0162, 0.3245, 0.0165], ["O", 0.5903, 0.7393, 0.075], ["Hf", 0.4467, 0.9713, 0.1643], ["O", 0.5009, 0.3673, 0.3113], ["O", 0.7395, 0.1858, 0.6704], ["O", 0.7273, 0.0551, 0.0163], ["O", 0.3323, 0.1257, 0.8905], ["O", 0.1553, 0.2385, 0.974], ["Hf", 0.161, 0.1143, 0.8413], ["Hf", 0.5675, 0.2818, 0.69], ["Hf", 0.7591, 0.1157, 0.8323], ["Hf", 0.7774, 0.5659, 0.6354], ["O", 0.0894, 0.0248, 0.9964], ["Al", 0.6972, 0.0667, 0.167], ["O", 0.505, 0.3103, 0.0687], ["O", 0.9844, 0.6208, 0.2248], ["O", 0.0316, 0.8585, 0.5507], ["O", 0.7089, 0.2245, 0.3769], ["O", 0.4224, 0.0127, 0.345], ["O", 0.8279, 0.9811, 0.6201], ["Hf", 0.2748, 0.4209, 0.752], ["Hf", 0.2633, 0.5675, 0.0079], ["O", 0.7404, 0.4162, 0.2173], ["O", 0.9053, 0.1833, 0.946], ["Hf", 0.5692, 0.4455, 0.1576], ["O", 0.9673, 0.5564, 0.6545], ["O", 0.0991, 0.056, 0.4621]]}, "run_times": ["r²SCAN and HSE06 on the channel's crystal in our DFT code (8 atoms): 28 s on 16 vCPUs (AMD EPYC).", "melt, quench and vibrations of the glass with PET-MAD, 6 runs (116 atoms): 1,861 to 2,797 s each on 4 vCPUs (AMD EPYC).", "r²SCAN relaxation of the glass in our DFT code, 6 runs (116 atoms): 190 to 754 s each on 16 vCPUs (AMD EPYC, Intel Xeon).", "levels of the glass in our DFT code, once with HSE06 and twice with dielectric-dependent PBE0, 6 runs (116 atoms): 586 to 992 s each on 16 vCPUs (AMD EPYC, Intel Xeon).", "melt and quench of the insulator on the channel with PET-MAD, 10 runs (245 atoms): 903 to 2,531 s each on 16 vCPUs (AMD EPYC, Intel Xeon).", "r²SCAN relaxation of the stack in our DFT code, 10 runs (245 atoms): 271 to 1,148 s each on 16 vCPUs (AMD EPYC, Intel Xeon)."]}